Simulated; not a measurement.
{"step": "RuF* → Ru* + F*", "face": "RuAl(100)", "about": "Part of a network of reactions for the thermal atomic layer deposition of RuAl on itself. The slab was cut from the crystal at rev-vdW-DF2's lattice (a = 2.993 Å), and is 8.8 Å thick, with its lowest 57% of atoms held and Al outermost. In rev-vdW-DF2 it had the lowest surface energy of 8 endings of 5 low-index faces that aren't polar, each in its smallest cell, at chemical potentials midway between those of the film's equilibria with its two neighbouring solids. In rev-vdW-DF2's tests of this slab with Cl, CO and an adatom, a finer k-mesh than the energies' moved an energy of adsorption by up to 0.02 eV (0.9%), a wider cell (where the site was the same) by 0.02 eV (0.9%), and more held layers by 0.02 eV (1.2%), where the percentages are of those energies' mean size.", "method": "Plane-wave PAW DFT in our DFT code. rev-vdW-DF2 made the structures and vibrations, from starts that learned potentials proposed, and r²SCAN+rVV10, optB88-vdW and RPBE are single points on those structures. optB88-vdW is close kin to rev-vdW-DF2, so their agreement shows little, and RPBE has no dispersion, so it binds large fragments too weakly. A star marks what is adsorbed. Each fragment is alone in its cell on a clean face, where a film that grows is crowded and rough. Energies are electronic, with no zero-point energy unless they say so. The slab is Al48Ru36, with its lowest 48 atoms held, in a cell of 1.07 nm² by 25 Å, with a dipole correction. Its k-mesh is 2×2 shifted for structures and 3×3 for energies, which are extrapolated from a Gaussian smearing of 0.2 eV. Each energy had a search for lower electronic states. rev-vdW-DF2's also tested for a magnet, and the other methods have spin only where it found one. Wavenumbers are with the slab held still, so by the reduced mass the stretch of a bond to one of its atoms is too low, by up to about half where that atom is much the lighter. Reactants and products are each at their lowest found, and apart, from runs that aren't among those timed here. Atoms count as bonded within 1.22 times the sum of their covalent radii plus 0.1 Å, and hollows of different stacking aren't told apart.", "search": "The learned potential PET-MAD began 18 scans and 40 guesses with the bonds half made, and refined the lowest, which it also tried at 24 other places. Another learned potential climbed from 32 copies of the lowest tops. DFT tried 1 of the lowest paths, and a lower one may exist. Moves between sites and conformers are taken to be faster than the step. One calculator jumped between all these structures, which is the likely cause of any warning on its trajectory's energy.", "known_errors": ["Against 15 barriers of small molecules on Ru, Rh, Ir and NiAl, derived from measurements (three are those of functionals that match molecular beams, one of them RPBE), the mean absolute error was 0.41 eV (46% of the mean size) in rev-vdW-DF2, 0.50 (55%) in r²SCAN+rVV10, 0.35 (39%) in optB88-vdW and 0.16 (18%) in RPBE. On average rev-vdW-DF2 put the 7 from the gas 0.56 eV (77%) too low, the 5 splittings on the surface 0.29 eV (31%) too low and the 3 recombinations 0.28 eV (22%) too high. In rev-vdW-DF2, 29 differences between them of over 0.2 eV (0.87 on average) were 58% off, and 86% had the right sign. So rev-vdW-DF2 missed our pass mark (0.2 eV and 25%, with differences under 50% off and 85% right in sign). RPBE met it. Trends between faces are barely tested. No measured case had a halogen, a precursor or a large ligand, or was on Mo or a silicide.", "In all 26 whole reactions that were checked against tabulated enthalpies (of metal halides, carbonyls and RuO₄), all four methods put the way from the gaseous precursor to the film too far uphill, by a mean 1.6 to 1.9 eV a molecule (47% to 57% of the mean size). Their spread doesn't show this error, and how it's shared among the steps is unknown.", "A random 162 steps were searched again on PET-MAD alone, about three times as hard and from another seed. In rev-vdW-DF2 its top was over 0.1 eV lower (about 14% of a typical barrier) in 24, and that much higher in 11. Only 10 of the lower ones were converged saddles that lead to the products, and those were at most 0.5 eV lower.", "As a test of the program alone, VASP made r²SCAN+rVV10 single points on the same structures for 1099 steps of smaller fragments without spin. Its barriers differed from our DFT code's by a mean 0.004 eV (0.6% of their mean size), and by at most 0.03."], "outcome": "The top is a saddle that was converged on DFT's forces, with a negative curvature along its mode. DFT relaxations from its two sides gave the structures before and after it. Those could stop at 0.05 eV/Å, so either may be a shelf and no true minimum. The Ru–F distance is already 2.65 Å in the minimum before this saddle, which is past what counts as a bond. ", "reaction_energy_eV": {"rev-vdW-DF2": -0.77, "r²SCAN+rVV10": -0.74, "optB88-vdW": -0.84, "RPBE": -0.73, "range": "0.11 eV, 14% of their mean size (0.10 eV without RPBE)", "signs": "agree"}, "rates": {"about": "By transition-state theory, at kT/h over the highest in free energy of the top and the two sides, with no tunnelling, diffusion or count of equivalent paths. Where two fragments meet, a constant is per site, and is to be multiplied by both coverages. The adsorbate's atoms vibrate harmonically on a rigid slab, with imaginary modes and those under 50 cm⁻¹ raised to that, which understates the entropy of what is loosely bound.", "°C": [200, 300, 400], "forward": {"rev-vdW-DF2_zero_point_change_to_the_top_eV": -0.01, "rev-vdW-DF2_prefactor_over_the_top_at_300_°C_per_s": "1.8e+12", "log10_rate_constant_per_s": {"rev-vdW-DF2": [12.4, 12.4, 12.4], "r²SCAN+rVV10": [11.9, 11.9, 12.0], "optB88-vdW": [13.0, 12.9, 12.8], "RPBE": [11.4, 11.5, 11.7], "range": [1.6, 1.4, 1.1], "range_without_RPBE": [1.1, 1.0, 0.8]}}, "backward": {"rev-vdW-DF2_zero_point_change_to_the_top_eV": -0.01, "rev-vdW-DF2_prefactor_over_the_top_at_300_°C_per_s": "2.6e+12", "log10_rate_constant_per_s": {"rev-vdW-DF2": [4.3, 5.8, 6.8], "r²SCAN+rVV10": [4.1, 5.6, 6.6], "optB88-vdW": [4.2, 5.7, 6.7], "RPBE": [3.8, 5.3, 6.4], "range": [0.5, 0.5, 0.4], "range_without_RPBE": [0.2, 0.2, 0.2]}}}, "in_rev-vdW-DF2": {"apart": {"RuF*": "Ru to 4 Al and 1 Ru", "Ru*": "Ru to 4 Al and 1 Ru", "F*": "F to 1 Al"}, "along_the_path": {"before": {"eV_against_the_top_on_the_structures_mesh": -0.07, "parting_Ru1–F2_Å": 2.65, "bonded": "Ru to 4 Al and 1 Ru; F to 1 Al"}, "top": {"eV_against_the_top_on_the_structures_mesh": 0.0, "parting_Ru1–F2_Å": 3.14, "bonded": "Ru to 4 Al and 1 Ru; F to 1 Al"}, "after": {"eV_against_the_top_on_the_structures_mesh": -0.69, "parting_Ru1–F2_Å": 4.75, "bonded": "Ru to 4 Al and 1 Ru; F to 1 Al"}}, "at_the_top": {"bonds_to_the_slab_Å": {"Ru1–Al(s)": [2.4, 2.46, 2.46, 2.54], "Ru1–Ru(s)": [2.94], "F2–Al(s)": [1.78]}, "bader_charge_e": -2.79, "bader_charges_e": {"Ru1": -1.87, "F2": -0.93}, "work_function_eV": {"clean": 3.36, "with_it": 3.86}, "d_band_centre_of_the_bonded_atoms_when_clean_eV": -1.24, "largest_move_of_a_slab_atom_Å": 0.31, "wavenumbers_cm-1": "80i 118 130 134 188 445", "structure_Å": "Ru1 0.00 0.00 1.54; F2 -3.13 -0.08 1.77; Ru(s) -0.14 -0.04 -1.39; Al(s) -2.18 -0.39 0.30; Al(s) 0.26 -2.01 0.14; Al(s) 1.90 0.36 0.13; Al(s) -0.52 1.94 0.11"}}, "notes": ["In optB88-vdW the top lies below the reactants or the products, so the barrier is only the rise to the higher of those."], "run_times": ["a search for a fragment's poses with the learned potential PET-MAD (86 atoms): 104 s on 16 vCPUs (AMD EPYC).", "a search for a step's saddles with the learned potential PET-MAD (86 atoms): 378 s on 16 vCPUs (AMD EPYC).", "rev-vdW-DF2 search for a saddle and its ends in our DFT code, with the learned potential PET-MAD choosing the steps, 2 runs (86 atoms): 240 to 241 s each on 16 vCPUs (AMD EPYC).", "rev-vdW-DF2 relaxation of a slab in our DFT code (84 atoms): 28 s on 16 vCPUs (AMD EPYC).", "rev-vdW-DF2 single point on a slab in our DFT code, with a search for lower electronic states, 3 runs (84 to 86 atoms): 19 to 200 s each on 16 vCPUs (AMD EPYC).", "r²SCAN+rVV10 single point on a slab in our DFT code, with a search for lower electronic states, 2 runs (84 to 86 atoms): 89 to 145 s each on 16 vCPUs (AMD EPYC).", "optB88-vdW single point on a slab in our DFT code, with a search for lower electronic states, 2 runs (84 to 86 atoms): 42 to 120 s each on 16 vCPUs (AMD EPYC, Intel Xeon).", "RPBE single point on a slab in our DFT code, with a search for lower electronic states, 2 runs (84 to 86 atoms): 21 to 28 s each on 16 vCPUs (AMD EPYC).", "searches for saddles and their ends with a learned potential, and not DFT (86 atoms): 6 s on one shared H100.", "rev-vdW-DF2 force constants of an adsorbate by finite differences in our DFT code (86 atoms): 124 s on 16 vCPUs (AMD EPYC)."]}